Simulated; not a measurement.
{"formula": "BiScSe", "space_group": "P4/nmm", "property": "band gap", "method": {"name": "HSE06, without phonons or spin–orbit coupling, but for the values that name the coupling", "program": "dft", "known_error": "In our tests HSE06 closed several narrow gaps, of up to 0.3 eV, and an optical one of 0.75 eV. A zero can also be false where the real crystal has a lower symmetry."}, "notes": ["The calculation keeps the crystal's symmetry, so it could miss a gap that needs orbitals or charges to order, or atoms to pair."], "structure": {"origin_choice": 2, "cell": {"a": 3.868, "c": 10.109}, "sites": [["Bi", "2c", 0.25, 0.25, 0.07], ["Sc", "2c", 0.25, 0.25, 0.3774], ["Se", "2c", 0.25, 0.25, 0.6441]], "relaxed_in": "r²SCAN+rVV10", "starting_structure": "a calculated one from the Alexandria database"}, "values": {"band_gap_eV": 0.0, "band_gap_with_spin_orbit_eV": 0.0}, "ground_state": {"method": "r²SCAN+rVV10", "program": "dft", "energy_above_hull_meV_per_atom": 111, "band_gap_eV": 0.0, "band_gap_with_spin_orbit_eV": 0.0, "magnetic_order": "none"}, "notes_on_the_results": {"notes": ["When HSE06 is made self-consistent with spin–orbit coupling, there is still no gap."]}, "run_times": {"this_property": ["HSE06 single point with band energies (6 atoms, 147 k-points, bands at 10 k-points): 2.3 min on 16 vCPUs (AMD EPYC).", "r²SCAN+SOC single point with band energies (6 atoms, 196 k-points, with a search for the band edges over many further k-points): 19 s on 4 vCPUs (Intel Xeon Platinum 8488C).", "HSE06+SOC single point with band energies (6 atoms, 147 k-points, bands at 5 k-points): 6.9 min on 16 vCPUs (AMD EPYC).", "r²SCAN single point, 2 runs (6 atoms): 5 s (72 k-points) and 13 s (588 k-points) on 4 vCPUs (Intel Xeon).", "r²SCAN single point with band energies (6 atoms, 294 k-points, bands at 156 k-points): 9 s on 4 vCPUs (Intel Xeon 6975P-C).", "Together these used 2.5 vCPU-hours."]}}